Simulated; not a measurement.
{"formula": "TiTaNb2C4", "space_group": "P2/m", "property": "Bader charges", "method": {"name": "r²SCAN, with Bader's analysis of the density", "program": "our DFT code", "known_error": "In our tests on over 100 crystals, our DFT code's and VASP's mean charges of an element differed by 0.01 e in the median, and by about 0.3 e at most, in perchlorates, where our DFT code's match a calculation with all the electrons."}, "notes": ["A Bader charge is not an oxidation state: in a salt it's usually smaller, and in an alloy it also counts how the atoms share the space.", "Our own script averages the atoms' charges, and gives any maximum of the density on a bond between two like atoms of a non-metal or metalloid to those atoms.", "Electrons between the atoms, as in an electride, count as an atom's unless the density has a maximum there.", "The values leave out spin–orbit coupling."], "structure": {"cell": {"a": 5.435, "b": 3.139, "c": 5.445, "beta": 109.38}, "sites": [["Ti", "1a", 0, 0, 0], ["Ta", "1e", 0.5, 0.5, 0], ["Nb", "1f", 0, 0.5, 0.5], ["Nb", "1g", 0.5, 0, 0.5], ["C", "2m", 0.2499, 0, 0.7549], ["C", "2n", 0.2468, 0.5, 0.2445]], "relaxed_in": "r²SCAN", "starting_structure": "a calculated one from the Alexandria database"}, "values": {"mean_charges_e": {"Ti": 1.78, "Ta": 2.05, "Nb": 1.85, "C": -1.88}, "mean_basin_volumes_Å3": {"Ti": 8.0, "Ta": 10.6, "Nb": 10.8, "C": 11.9}}, "ground_state": {"method": "r²SCAN", "program": "our DFT code", "energy_above_hull_meV_per_atom": 6, "magnetic_order": "none"}, "run_times": {"this_property": ["Our DFT code, r²SCAN single point with Bader charges (8 atoms, 960 k-points): 10 s on 16 vCPUs (AMD EPYC)."]}}